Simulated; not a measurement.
{"formula": "AcReO4F2", "space_group": "P1", "property": "spin–orbit splittings at the band edges", "method": {"name": "r²SCAN with spin–orbit coupling", "program": "dft", "known_error": "In our tests on 11 semiconductors with no atom heavier than tellurium, r²SCAN's split-off energies were typically 5% under the measured ones (in Carrier and Wei, arXiv:cond-mat/0403409), while its gaps are usually too narrow, and its spin splittings have had only one test against measurement (Sakano et al., arXiv:1205.3005)."}, "notes": ["The bands, and so the gap, were made self-consistent with spin–orbit coupling, with no atom moved.", "Coordinates of k are in the reciprocal axes of the conventional cell.", "The remaining notes are on the crystal's structure and ground state.", "The gap in r²SCAN is typically 20 to 30% too narrow, by our tests.", "With spin–orbit coupling a gap in r²SCAN is usually too narrow, so it needn't be nearer the real one than the gap without."], "values": {"r²SCAN_gap_without_the_coupling_eV": 4.68, "r²SCAN_gap_with_the_coupling_eV": 4.49, "valence_top_at": "near k = (0.05, 0.07, −0.28)", "conduction_bottom_at": "near k = (−0.05, 0.46, 0.37)", "valence_spin_splitting_meV": 150, "conduction_spin_splitting_meV": 44, "conduction_spin_splitting_coefficient_α_eV_Å": 0.23}, "structure": {"cell": {"a": 4.725, "b": 4.754, "c": 6.751, "alpha": 73.72, "beta": 85.44, "gamma": 74.03}, "sites": [["Ac", "1a", 0, 0, 0], ["Re", "1a", 0.5509, 0.6741, 0.5073], ["O", "1a", 0.3238, 0.8127, 0.6909], ["O", "1a", 0.3392, 0.6169, 0.3326], ["O", "1a", 0.7381, 0.9354, 0.3758], ["O", "1a", 0.8057, 0.3407, 0.6251], ["F", "1a", 0.4664, 0.1269, 0.9754], ["F", "1a", 0.8932, 0.5139, 0.0378]], "relaxed_in": "r²SCAN", "starting_structure": "a calculated one from the Alexandria database"}, "ground_state": {"method": "r²SCAN", "program": "dft", "energy_above_hull_meV_per_atom": 68, "magnetic_order": "none"}, "notes_on_the_results": {"notes": ["Without the coupling, neither edge is a threefold level that lies clear of the other bands, so no split-off energy is given.", "Spins at the valence edge: the band's two branches lie 149 meV apart, with their spins roughly along [0 1 −2]. The edge is a valley away from the k-points at which time reversal makes them meet, so it has no linear coefficient. Of such points the band comes nearest to the edge at the zone-boundary point k = (0, 0, 0.5), 54 meV lower, near which its branches part by 2αk, with α of 0.82 eV Å roughly along [1 1 0] and next to nothing across it.", "Spins at the conduction edge: the band's two branches lie 44 meV apart. The edge lies 0.131 Å⁻¹ from the zone-boundary point k = (0, 0.5, 0.5), where time reversal makes them meet, and 12 meV lower than the band there. Near that point they part by 2αk, with a linear coefficient α of 0.23 eV Å roughly along [3 −2 2], 0.09 roughly along [3 3 −2], and next to nothing at right angles to both. The spins mix Rashba's pattern with Dresselhaus's. Their component along any one axis makes up at most 85% of their squared length, with each direction of k weighted by its splitting squared. Rashba's pattern makes up 22% of the spins' squared length, with the same weights."]}, "run_times": {"this_property": ["r²SCAN+SOC single point with band energies (8 atoms, 75 k-points, with a search for the band edges over many further k-points): 6.7 min on 16 vCPUs (Intel Xeon)."]}}